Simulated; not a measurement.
{"formula": "La2CoSnO6", "space_group": "P2_1/c", "property": "band gap", "method": {"name": "HSE06, without phonons or spin–orbit coupling, but for the values that name the coupling", "program": "dft", "known_error": "In our tests on 44 magnetic insulators of 3d metals, HSE06 missed the measured gap, mostly an edge of absorption, by 0.7 eV on average, and was usually too wide."}, "notes": ["Whether the gap is direct is judged in the zone of the magnetic cell, which is twice as large as the crystal's primitive cell and folds its bands.", "Excitations within a partly filled d shell can absorb light far below this gap.", "That is with the moments along c, and is only an estimate, since a magnet's band edges may be other states in the two methods.", "The remaining notes are on the crystal's structure and ground state.", "r²SCAN+U can choose the wrong magnetic order, or give one to a crystal that really has none."], "structure": {"cell": {"a": 5.645, "b": 5.79, "c": 9.808, "beta": 124.94}, "sites": [["La", "4e", 0.2368, 0.0489, 0.7496], ["Co", "2a", 0, 0, 0], ["Sn", "2d", 0.5, 0, 0.5], ["O", "4e", 0.158, 0.2013, 0.4506], ["O", "4e", 0.2486, 0.7087, 0.4475], ["O", "4e", 0.3493, 0.0305, 0.2532]], "relaxed_in": "r²SCAN+U (U = 2.3 eV on Co)", "starting_structure": "a calculated one from the Alexandria database"}, "values": {"band_gap_eV": 4.31, "gap_type": "direct", "least_direct_gap_eV": 4.31, "band_gap_with_spin_orbit_eV": 4.3, "sizes_of_the_largest_moments_within_atomic_spheres_μB": {"Co": 2.64}}, "ground_state": {"method": "r²SCAN+U", "program": "dft", "energy_above_hull_meV_per_atom": 0, "band_gap_eV": 3.43, "band_gap_with_spin_orbit_eV": 3.42, "magnetic_order": "antiferromagnetic"}, "notes_on_the_results": {"notes": ["The gap with spin–orbit coupling is HSE06's, less the 0.01 eV that the coupling takes from the gap in r²SCAN+U on this structure."]}, "run_times": {"this_property": ["HSE06 single point with band energies (40 atoms, 12 k-points, bands at 4 k-points, spin-polarised): 95 s on 32 vCPUs (AMD EPYC)."]}}